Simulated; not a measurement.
{"formula": "CsPuBS4", "space_group": "P-1", "property": "band gap", "method": {"name": "HSE06, without phonons or spin–orbit coupling", "program": "dft", "known_error": "We have no test on such magnets, and in our tests on four magnetic dioxides of actinides HSE06 missed the measured gap by 0.3 eV on average."}, "notes": ["Whether the gap is direct is judged in the zone of the magnetic cell, which is twice as large as the crystal's primitive cell and folds its bands.", "Spin–orbit coupling, which is left out, splits a partly filled f shell, and may change this gap markedly.", "The remaining notes are on the crystal's structure and ground state.", "A partly filled 5f shell has several states in r²SCAN, and a calculation can end in one that is up to 0.1 eV per atom above the lowest, with another gap and another ranking of the magnetic orders. An order of the 5f electrons can distort a crystal far more here than it really does: in our tests it strained a cubic one by 3.5%.", "r²SCAN puts the filled 5f levels of plutonium too high and the empty ones too low, so the real gap may be much wider than r²SCAN's.", "r²SCAN can choose the wrong magnetic order, or give one to a crystal that really has none."], "caution": "The crystal's structure or ground state is in some doubt; see the notes after the results.", "structure": {"cell": {"a": 6.087, "b": 6.486, "c": 9.289, "alpha": 86.86, "beta": 72.37, "gamma": 83.95}, "sites": [["Cs", "2i", 0.2183, 0.2498, 0.0611], ["Pu", "2i", 0.3086, 0.7824, 0.4534], ["B", "2i", 0.1334, 0.2476, 0.6611], ["S", "2i", 0.1533, 0.2317, 0.4476], ["S", "2i", 0.1809, 0.7388, 0.2085], ["S", "2i", 0.2938, 0.4781, 0.6897], ["S", "2i", 0.3146, 0.0007, 0.7022]], "relaxed_in": "r²SCAN", "starting_structure": "a calculated one from the Alexandria database"}, "values": {"band_gap_eV": 1.3, "gap_type": "indirect", "least_direct_gap_eV": 1.36, "band_gap_with_spin_orbit_eV": null}, "ground_state": {"method": "r²SCAN", "program": "dft", "energy_above_hull_meV_per_atom": 31, "band_gap_eV": 0.58, "band_gap_with_spin_orbit_eV": 0.63, "magnetic_order": "antiferromagnetic"}, "notes_on_the_results": {"notes": ["HSE06 with spin–orbit coupling isn't set up here for magnets. The change that the coupling makes in r²SCAN would leave a gap of 1.35 eV, but what it does to this partly filled shell there needn't hold in HSE06.", "The remaining notes are on the crystal's structure and ground state.", "The crystal's relaxation began in space group P2_1/m with 14 atoms in the primitive cell, and didn't keep that symmetry.", "The ground state's moments on plutonium are the spins alone, without the orbital moments that spin–orbit coupling brings. The real moments on plutonium, and their order, may be quite different, or they may vanish."]}, "run_times": {"this_property": ["HSE06 single point with band energies, 2 runs (28 atoms, 18 k-points, bands at 6 k-points, spin-polarised): 18 to 78 min each on 32 vCPUs (AMD EPYC).", "PBEsol+U single point, 2 runs (28 atoms, 8 k-points, spin-polarised): 17 s to 6.0 min each on 4 vCPUs (AMD EPYC).", "PBEsol+U search for the lowest filling of the orbitals (28 atoms, 8 k-points, spin-polarised, light settings): 8.8 min on 4 vCPUs (AMD EPYC).", "Together these used 52 vCPU-hours."]}}